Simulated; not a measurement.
{"formula": "C14H15N3O", "space_group": "P2_1", "property": "band gap", "method": {"name": "HSE06, without phonons or spin–orbit coupling, but for the values that name the coupling", "program": "dft", "known_error": "In our tests on crystals of molecules or rare-gas atoms, HSE06's gap was 2 to 4.6 eV narrower than our G₀W₀'s and 3.8 narrower than one measured band gap, though 0.3 above one edge of absorption."}, "notes": ["Coordinates of k are in the reciprocal axes of the conventional cell."], "values": {"band_gap_eV": 4.44, "gap_type": "indirect", "valence_top_at": "zone-boundary point k = (0.5, 0, −0.5)", "conduction_bottom_at": "Γ", "least_direct_gap_eV": 4.53, "least_direct_gap_at": "Γ", "band_gap_with_spin_orbit_eV": 4.44}, "structure": {"cell": {"a": 4.554, "b": 23.707, "c": 5.616, "beta": 106.26}, "sites": [["C", "2a", -0.0057, 0, 0.4592], ["C", "2a", 0.1432, 0.2615, 0.6421], ["C", "2a", 0.1654, 0.9346, 0.8122], ["C", "2a", 0.1956, 0.2338, 0.8686], ["C", "2a", 0.2333, 0.5472, 0.5711], ["C", "2a", 0.2382, 0.582, 0.3721], ["C", "2a", 0.309, 0.3097, 0.6221], ["C", "2a", 0.2945, 0.8831, 0.2025], ["C", "2a", 0.3258, 0.128, 0.3616], ["C", "2a", 0.4523, 0.5563, 0.7965], ["C", "2a", 0.4144, 0.2548, 0.0742], ["C", "2a", 0.4209, 0.8032, 0.9458], ["C", "2a", 0.4627, 0.6232, 0.4063], ["C", "2a", 0.4708, 0.8309, 0.1717], ["H", "2a", 0.0272, 0.7455, 0.5197], ["H", "2a", 0.0209, 0.4814, 0.7224], ["H", "2a", 0.0675, 0.5775, 0.1936], ["H", "2a", 0.0685, 0.1959, 0.8842], ["H", "2a", 0.1518, 0.4029, 0.0291], ["H", "2a", 0.17, 0.8746, 0.3391], ["H", "2a", 0.2272, 0.0158, 0.5353], ["H", "2a", 0.1426, 0.159, 0.3304], ["H", "2a", 0.2761, 0.4563, 0.3457], ["H", "2a", 0.2693, 0.3309, 0.4443], ["H", "2a", 0.2512, 0.8195, 0.7847], ["H", "2a", 0.4539, 0.5299, 0.9555], ["H", "2a", 0.4775, 0.6507, 0.256], ["H", "2a", 0.4582, 0.9168, 0.279], ["H", "2a", 0.456, 0.2339, 0.252], ["O", "2a", 0.4416, 0.9405, 0.8255], ["N", "2a", 0.0626, 0.4581, 0.3697], ["N", "2a", 0.0741, 0.9029, -0.02], ["N", "2a", 0.3302, 0.0958, 0.1681]], "relaxed_in": "r²SCAN+rVV10", "starting_structure": "a measured one from the Crystallography Open Database"}, "ground_state": {"method": "r²SCAN+rVV10", "program": "dft", "energy_above_hull_meV_per_atom": 157, "band_gap_eV": 3.49, "magnetic_order": "none"}, "notes_on_the_results": {"notes": ["Spin–orbit coupling doesn't change the gap in r²SCAN on this structure, and so is taken not to change HSE06's."]}, "run_times": {"this_property": ["HSE06 single point with band energies (66 atoms, 12 k-points, bands at 6 k-points): 68 s on 16 vCPUs (Intel Xeon).", "r²SCAN single point, 2 runs (66 atoms): 16 s (20 k-points) and 43 s (60 k-points) on 16 vCPUs (Intel Xeon).", "r²SCAN single point with band energies, 3 runs (66 atoms, 20 k-points): from 8 s (bands at 8 k-points) to 58 s (bands at 81 k-points) on 16 vCPUs, summing to 88 s.", "r²SCAN+SOC single point with band energies (66 atoms, 20 k-points, with a search for the band edges over many further k-points): 80 s on 16 vCPUs (AMD EPYC).", "Together these used 79 vCPU-minutes.", "Of these, the runs added for a study of the band edges with spin–orbit coupling (methods run: r²SCAN, r²SCAN+SOC) used 61 vCPU-minutes.", "A calculation may also rest on runs that weren't added for it."]}}